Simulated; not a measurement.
{"formula": "Y4In3Ga", "space_group": "P4/mmm", "property": "orbital make-up of the electronic states", "method": {"name": "r²SCAN, with Löwdin's projections of the states", "program": "our DFT code", "known_error": "In our tests on 61 crystals, our DFT code and VASP agreed within 0.05 eV on a centre and 1 point on a share nine times in ten, but another choice of orbitals often changes a share by 10 to 60% of itself, and typically moves a centre by 0.1 eV, or by 0.3 for an early metal's d and 0.7 for a metal's p."}, "notes": ["Our DFT code projects the states on free atoms' orbitals, made orthogonal by Löwdin's method, and our own script averages over energy, so counts and shares are approximate.", "A shell's centre is the mean energy of the middle 80% of its filled states, over all its element's atoms, and its marks are the means around their 10% and 90% points. Its count includes its share of the bonds, so a formally empty shell has one too.", "Energies are from the Fermi level, and states are counted down to −17 eV. A shell may have gaps between its marks, so its centre is a mean and needn't be a level. Weight in a distant band can pull a mark far out, and the centre too.", "Densities of states are of both spins, and are converged to about 5%, except beside narrow peaks and in dips. Those at the Fermi level are averaged over about 0.1 eV, so beside a steep edge they take in its tail.", "The rest of the states lies in shells that aren't named, such as most elements' outer s, or in no orbital, as between the atoms. Most metals' empty p shells aren't projected on, so their neighbours' counts and shares take in part of that weight.", "The d shell of Y is wide enough to take in part of the neighbours' states, so its weight in the filled states and at the Fermi level can be too high.", "These states are calculated without spin–orbit coupling, which would split In 5p."], "caution": "The crystal's structure or ground state is in some doubt; see the notes after the results.", "structure": {"cell": {"a": 3.664, "c": 15.194}, "sites": [["Y", "2g", 0, 0, 0.129], ["Y", "2g", 0, 0, 0.386], ["In", "1c", 0.5, 0.5, 0], ["In", "2h", 0.5, 0.5, 0.257], ["Ga", "1d", 0.5, 0.5, 0.5]], "relaxed_in": "r²SCAN", "starting_structure": "a calculated one from the Alexandria database"}, "values": {"filled_shells": {"Y 4d": {"electrons_per_atom": 2.1, "centre_eV": -2.11, "lower_mark_eV": -5.9, "upper_mark_eV": -0.3}, "In 5s": {"electrons_per_atom": 1.2, "centre_eV": -5.95, "lower_mark_eV": -7.4, "upper_mark_eV": -3.2}, "In 5p": {"electrons_per_atom": 2.2, "centre_eV": -2.29, "lower_mark_eV": -5.5, "upper_mark_eV": -0.8}, "Ga 4s": {"electrons_per_atom": 1.2, "centre_eV": -6.56, "lower_mark_eV": -7.8, "upper_mark_eV": -3.8}, "Ga 4p": {"electrons_per_atom": 2.2, "centre_eV": -2.23, "lower_mark_eV": -5.0, "upper_mark_eV": -0.8}}, "states_at_the_fermi_level_per_eV_per_atom": 0.47, "mean_states_per_eV_per_atom_in_ranges_from_the_fermi_level": {"−1.5 to 0 eV": 0.54, "−0.3 to 0 eV": 0.47, "0 to 0.3 eV": 0.46, "0 to 1.5 eV": 0.98}, "shares_at_the_fermi_level_percent": {"Y 4d": 65, "In 5p": 16, "Ga 4p": 6, "In 5s": 4, "Ga 4s": 2, "the rest": 7}, "states_at_the_fermi_level_per_eV_per_atom_of_its_element": {"Y 4d": 0.61, "In 5s": 0.055, "In 5p": 0.19, "Ga 4s": 0.075, "Ga 4p": 0.24}}, "ground_state": {"method": "r²SCAN", "program": "our DFT code", "energy_above_hull_meV_per_atom": 48, "magnetic_order": "none"}, "notes_on_the_results": {"notes": ["Within 1.5 eV of the Fermi level the density of states, per eV and atom and averaged over about 0.1 eV, is highest (1.51) at +0.75 eV. Within 1.5 eV of the Fermi level it is lowest (0.43) at +0.10 eV.", "The remaining notes are on the crystal's structure and ground state.", "Started from a learned potential's guess instead, DFT relaxes the crystal into another form, with space group P4/mmm and 25.46 Å³ per atom, which is 5 meV per atom lower.", "Another structure of this formula, one built by analogy with a form of Y₄GaGe₃, in space group Pmm2, lies 31 meV per atom below the crystal."]}, "run_times": {"this_property": ["Our DFT code, r²SCAN single point with density of states (8 atoms, 300 k-points, 1,620-point k-mesh for the density of states): 14 s on 16 vCPUs (Intel Xeon)."]}}